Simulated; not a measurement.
{"series": "dissociative adsorption, as the site changes (reaction: SiH₄(g) → SiH₃* + H*; crystal: InAs; face: (001)-β2(2×4); cover of the other sites: none)", "what_changes": "the site", "about": "These values are gathered from the members' own records, and the series may have further members that aren't given here. A pair of members is compared in the methods that have both. The methods disagree on it if two put it in opposite orders, each by more than any stated margin, and it's otherwise too close to tell if one is within that margin. Signs are counted likewise. A percentage is null where the mean size is within the margin. Agreement between methods doesn't show that they're right.", "quantities": [{"quantity": "the barrier from the lowest earlier minimum on the surface to the saddle, in eV", "methods_and_checks": ["Plane-wave PAW DFT on slabs in the DFT code, with no zero-point terms. A learned potential proposed the structures, r²SCAN+rVV10 converged them, and any other method is a single point on those. This sort of step missed our check against measurements. Against 3 measured activation energies of hydrides' and HCl's sticking on Si(001) and Ge(001), with zero-point terms added and the lowest of our mechanisms for each, r²SCAN+rVV10 was off by 0.33 eV on average (98% of their mean size), and too low in each. On the same structures the error was 0.26 eV (77%) in HSE06-D3(BJ), 0.21 eV (62%) in rev-vdW-DF2, 0.19 eV (57%) in RPBE. An apparent activation energy of sticking is only a rough measure of the saddle's energy from the gas. RPBE has no dispersion term, so can put a state that dispersion binds, as it does a large adsorbed molecule, far too high. The methods' agreement is therefore also counted without it."], "members": [{"member": "at a threefold atom at the trench's edge and the dimer atom that it bears (bare In and bare As)", "r²SCAN+rVV10": 1.22, "HSE06-D3(BJ)": 1.26, "rev-vdW-DF2": 1.26, "RPBE": 1.07}, {"member": "at the two atoms of one dimer (bare As and bare As)", "note": "Its own record lists a doubt. ", "r²SCAN+rVV10": 1.79, "HSE06-D3(BJ)": 1.8, "rev-vdW-DF2": 1.62, "RPBE": 1.57}], "agreement": {"margin": 0.03, "all methods but RPBE": {"on_each_member's_sign": {"agree": 2, "disagree": 0}, "on_each_pair's_order": {"agree": 1, "disagree": 0}}, "all methods": {"on_each_member's_sign": {"agree": 2, "disagree": 0}, "on_each_pair's_order": {"agree": 1, "disagree": 0}}, "HSE06-D3(BJ) against r²SCAN+rVV10": {"on_each_member's_sign": {"agree": 2, "disagree": 0}, "on_each_pair's_order": {"agree": 1, "disagree": 0}, "mean_difference": 0.025, "mean_absolute_difference_as_percent_of_the_mean_size": 1.7, "mean_absolute_difference_in_changes_between_members_as_percent_of_their_mean_size": 5.3}, "rev-vdW-DF2 against r²SCAN+rVV10": {"on_each_member's_sign": {"agree": 2, "disagree": 0}, "on_each_pair's_order": {"agree": 1, "disagree": 0}, "mean_difference": -0.065, "mean_absolute_difference_as_percent_of_the_mean_size": 7.0, "mean_absolute_difference_in_changes_between_members_as_percent_of_their_mean_size": 36.8}, "RPBE against r²SCAN+rVV10": {"on_each_member's_sign": {"agree": 2, "disagree": 0}, "on_each_pair's_order": {"agree": 1, "disagree": 0}, "mean_difference": -0.185, "mean_absolute_difference_as_percent_of_the_mean_size": 12.3, "mean_absolute_difference_in_changes_between_members_as_percent_of_their_mean_size": 12.3}}}, {"quantity": "the largest rise on the whole way from the reactants to the products, any desorption included, in eV", "methods_and_checks": ["Plane-wave PAW DFT on slabs in the DFT code, with no zero-point terms. A learned potential proposed the structures, r²SCAN+rVV10 converged them, and any other method is a single point on those. This sort of step missed our check against measurements. Against 3 measured activation energies of hydrides' and HCl's sticking on Si(001) and Ge(001), with zero-point terms added and the lowest of our mechanisms for each, r²SCAN+rVV10 was off by 0.33 eV on average (98% of their mean size), and too low in each. On the same structures the error was 0.26 eV (77%) in HSE06-D3(BJ), 0.21 eV (62%) in rev-vdW-DF2, 0.19 eV (57%) in RPBE. An apparent activation energy of sticking is only a rough measure of the saddle's energy from the gas. RPBE has no dispersion term, so can put a state that dispersion binds, as it does a large adsorbed molecule, far too high. The methods' agreement is therefore also counted without it."], "members": [{"member": "at a threefold atom at the trench's edge and the dimer atom that it bears (bare In and bare As)", "r²SCAN+rVV10": 1.22, "HSE06-D3(BJ)": 1.26, "rev-vdW-DF2": 1.26, "RPBE": 1.28}, {"member": "at the two atoms of one dimer (bare As and bare As)", "note": "Its own record lists a doubt. ", "r²SCAN+rVV10": 1.79, "HSE06-D3(BJ)": 1.8, "rev-vdW-DF2": 1.62, "RPBE": 1.7}], "agreement": {"margin": 0.03, "all methods but RPBE": {"on_each_member's_sign": {"agree": 2, "disagree": 0}, "on_each_pair's_order": {"agree": 1, "disagree": 0}}, "all methods": {"on_each_member's_sign": {"agree": 2, "disagree": 0}, "on_each_pair's_order": {"agree": 1, "disagree": 0}}, "HSE06-D3(BJ) against r²SCAN+rVV10": {"on_each_member's_sign": {"agree": 2, "disagree": 0}, "on_each_pair's_order": {"agree": 1, "disagree": 0}, "mean_difference": 0.025, "mean_absolute_difference_as_percent_of_the_mean_size": 1.7, "mean_absolute_difference_in_changes_between_members_as_percent_of_their_mean_size": 5.3}, "rev-vdW-DF2 against r²SCAN+rVV10": {"on_each_member's_sign": {"agree": 2, "disagree": 0}, "on_each_pair's_order": {"agree": 1, "disagree": 0}, "mean_difference": -0.065, "mean_absolute_difference_as_percent_of_the_mean_size": 7.0, "mean_absolute_difference_in_changes_between_members_as_percent_of_their_mean_size": 36.8}, "RPBE against r²SCAN+rVV10": {"on_each_member's_sign": {"agree": 2, "disagree": 0}, "on_each_pair's_order": {"agree": 1, "disagree": 0}, "mean_difference": -0.015, "mean_absolute_difference_as_percent_of_the_mean_size": 5.0, "mean_absolute_difference_in_changes_between_members_as_percent_of_their_mean_size": 26.3}}}, {"quantity": "the saddle's energy from the gas, in eV", "methods_and_checks": ["Plane-wave PAW DFT on slabs in the DFT code, with no zero-point terms. A learned potential proposed the structures, r²SCAN+rVV10 converged them, and any other method is a single point on those. This sort of step missed our check against measurements. Against 3 measured activation energies of hydrides' and HCl's sticking on Si(001) and Ge(001), with zero-point terms added and the lowest of our mechanisms for each, r²SCAN+rVV10 was off by 0.33 eV on average (98% of their mean size), and too low in each. On the same structures the error was 0.26 eV (77%) in HSE06-D3(BJ), 0.21 eV (62%) in rev-vdW-DF2, 0.19 eV (57%) in RPBE. An apparent activation energy of sticking is only a rough measure of the saddle's energy from the gas. RPBE has no dispersion term, so can put a state that dispersion binds, as it does a large adsorbed molecule, far too high. The methods' agreement is therefore also counted without it."], "members": [{"member": "at a threefold atom at the trench's edge and the dimer atom that it bears (bare In and bare As)", "r²SCAN+rVV10": 0.86, "HSE06-D3(BJ)": 0.76, "rev-vdW-DF2": 0.97, "RPBE": 1.28}, {"member": "at the two atoms of one dimer (bare As and bare As)", "note": "Its own record lists a doubt. ", "r²SCAN+rVV10": 1.46, "HSE06-D3(BJ)": 1.37, "rev-vdW-DF2": 1.36, "RPBE": 1.7}], "agreement": {"margin": 0.03, "all methods but RPBE": {"on_each_member's_sign": {"agree": 2, "disagree": 0}, "on_each_pair's_order": {"agree": 1, "disagree": 0}}, "all methods": {"on_each_member's_sign": {"agree": 2, "disagree": 0}, "on_each_pair's_order": {"agree": 1, "disagree": 0}}, "HSE06-D3(BJ) against r²SCAN+rVV10": {"on_each_member's_sign": {"agree": 2, "disagree": 0}, "on_each_pair's_order": {"agree": 1, "disagree": 0}, "mean_difference": -0.095, "mean_absolute_difference_as_percent_of_the_mean_size": 8.2, "mean_absolute_difference_in_changes_between_members_as_percent_of_their_mean_size": 1.7}, "rev-vdW-DF2 against r²SCAN+rVV10": {"on_each_member's_sign": {"agree": 2, "disagree": 0}, "on_each_pair's_order": {"agree": 1, "disagree": 0}, "mean_difference": 0.005, "mean_absolute_difference_as_percent_of_the_mean_size": 9.1, "mean_absolute_difference_in_changes_between_members_as_percent_of_their_mean_size": 35.0}, "RPBE against r²SCAN+rVV10": {"on_each_member's_sign": {"agree": 2, "disagree": 0}, "on_each_pair's_order": {"agree": 1, "disagree": 0}, "mean_difference": 0.33, "mean_absolute_difference_as_percent_of_the_mean_size": 28.4, "mean_absolute_difference_in_changes_between_members_as_percent_of_their_mean_size": 30.0}}}, {"quantity": "the adsorption energy, in eV", "methods_and_checks": ["Plane-wave PAW DFT on slabs in the DFT code, with no zero-point terms. A learned potential proposed the structures, r²SCAN+rVV10 converged them, and any other method is a single point on those. This sort of step missed our check against measurements. Against 3 measured activation energies of hydrides' and HCl's sticking on Si(001) and Ge(001), with zero-point terms added and the lowest of our mechanisms for each, r²SCAN+rVV10 was off by 0.33 eV on average (98% of their mean size), and too low in each. On the same structures the error was 0.26 eV (77%) in HSE06-D3(BJ), 0.21 eV (62%) in rev-vdW-DF2, 0.19 eV (57%) in RPBE. An apparent activation energy of sticking is only a rough measure of the saddle's energy from the gas. RPBE has no dispersion term, so can put a state that dispersion binds, as it does a large adsorbed molecule, far too high. The methods' agreement is therefore also counted without it."], "members": [{"member": "at a threefold atom at the trench's edge and the dimer atom that it bears (bare In and bare As)", "r²SCAN+rVV10": -0.36, "HSE06-D3(BJ)": -0.5, "rev-vdW-DF2": -0.29, "RPBE": 0.21}, {"member": "at the two atoms of one dimer (bare As and bare As)", "note": "Its own record lists a doubt. ", "r²SCAN+rVV10": -0.33, "HSE06-D3(BJ)": -0.43, "rev-vdW-DF2": -0.26, "RPBE": 0.14}], "agreement": {"margin": 0.03, "all methods but RPBE": {"on_each_member's_sign": {"agree": 2, "disagree": 0}, "on_each_pair's_order": {"agree": 0, "disagree": 0, "too_close_to_tell": 1}}, "all methods": {"on_each_member's_sign": {"agree": 0, "disagree": 2}, "on_each_pair's_order": {"agree": 0, "disagree": 1}}, "HSE06-D3(BJ) against r²SCAN+rVV10": {"on_each_member's_sign": {"agree": 2, "disagree": 0}, "on_each_pair's_order": {"agree": 0, "disagree": 0, "too_close_to_tell": 1}, "mean_difference": -0.12, "mean_absolute_difference_as_percent_of_the_mean_size": 34.8, "mean_absolute_difference_in_changes_between_members_as_percent_of_their_mean_size": null}, "rev-vdW-DF2 against r²SCAN+rVV10": {"on_each_member's_sign": {"agree": 2, "disagree": 0}, "on_each_pair's_order": {"agree": 0, "disagree": 0, "too_close_to_tell": 1}, "mean_difference": 0.07, "mean_absolute_difference_as_percent_of_the_mean_size": 20.3, "mean_absolute_difference_in_changes_between_members_as_percent_of_their_mean_size": null}, "RPBE against r²SCAN+rVV10": {"on_each_member's_sign": {"agree": 0, "disagree": 2}, "on_each_pair's_order": {"agree": 0, "disagree": 0, "too_close_to_tell": 1}, "mean_difference": 0.52, "mean_absolute_difference_as_percent_of_the_mean_size": 150.7, "mean_absolute_difference_in_changes_between_members_as_percent_of_their_mean_size": null}}}, {"quantity": "the reaction energy, in eV", "methods_and_checks": ["Plane-wave PAW DFT on slabs in the DFT code, with no zero-point terms. A learned potential proposed the structures, r²SCAN+rVV10 converged them, and any other method is a single point on those. This sort of step missed our check against measurements. Against 3 measured activation energies of hydrides' and HCl's sticking on Si(001) and Ge(001), with zero-point terms added and the lowest of our mechanisms for each, r²SCAN+rVV10 was off by 0.33 eV on average (98% of their mean size), and too low in each. On the same structures the error was 0.26 eV (77%) in HSE06-D3(BJ), 0.21 eV (62%) in rev-vdW-DF2, 0.19 eV (57%) in RPBE. An apparent activation energy of sticking is only a rough measure of the saddle's energy from the gas. RPBE has no dispersion term, so can put a state that dispersion binds, as it does a large adsorbed molecule, far too high. The methods' agreement is therefore also counted without it."], "members": [{"member": "at a threefold atom at the trench's edge and the dimer atom that it bears (bare In and bare As)", "r²SCAN+rVV10": -0.44, "HSE06-D3(BJ)": -0.61, "rev-vdW-DF2": -0.24, "RPBE": 0.09}, {"member": "at the two atoms of one dimer (bare As and bare As)", "note": "Its own record lists a doubt. ", "r²SCAN+rVV10": -0.65, "HSE06-D3(BJ)": -0.84, "rev-vdW-DF2": -0.43, "RPBE": 0.07}], "agreement": {"margin": 0.03, "all methods but RPBE": {"on_each_member's_sign": {"agree": 2, "disagree": 0}, "on_each_pair's_order": {"agree": 1, "disagree": 0}}, "all methods": {"on_each_member's_sign": {"agree": 0, "disagree": 2}, "on_each_pair's_order": {"agree": 0, "disagree": 0, "too_close_to_tell": 1}}, "HSE06-D3(BJ) against r²SCAN+rVV10": {"on_each_member's_sign": {"agree": 2, "disagree": 0}, "on_each_pair's_order": {"agree": 1, "disagree": 0}, "mean_difference": -0.18, "mean_absolute_difference_as_percent_of_the_mean_size": 33.0, "mean_absolute_difference_in_changes_between_members_as_percent_of_their_mean_size": 9.5}, "rev-vdW-DF2 against r²SCAN+rVV10": {"on_each_member's_sign": {"agree": 2, "disagree": 0}, "on_each_pair's_order": {"agree": 1, "disagree": 0}, "mean_difference": 0.21, "mean_absolute_difference_as_percent_of_the_mean_size": 38.5, "mean_absolute_difference_in_changes_between_members_as_percent_of_their_mean_size": 9.5}, "RPBE against r²SCAN+rVV10": {"on_each_member's_sign": {"agree": 0, "disagree": 2}, "on_each_pair's_order": {"agree": 0, "disagree": 0, "too_close_to_tell": 1}, "mean_difference": 0.625, "mean_absolute_difference_as_percent_of_the_mean_size": 114.7, "mean_absolute_difference_in_changes_between_members_as_percent_of_their_mean_size": 90.5}}}]}